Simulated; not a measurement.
{"formula": "Fe(SeO3)F", "space_group": "P2_1/c", "property": "magnetic ground state among collinear orders", "method": {"name": "r²SCAN+U (U = 2.5 eV on Fe)", "program": "dft", "known_error": "On oxides and halides with a U in our tests, it told rightly whether a magnet has a net moment or is an antiferromagnet in 158 of 184, missed measured ordered moments by 0.3 μB on average, and gave an order to 10 of 11 that really have none. Its competing phases and elements may have used one too. Put on one zero, their energies agreed within 0.13 meV per atom in nine of ten, but about one magnetic run in fifty ended in another state."}, "notes": ["The moments are spins alone, and a site's is that within a sphere whose radius is about 0.4 of its atom's shortest bond.", "A label such as O1 counts that element's sites, in the structure's order.", "In our tests on oxides, the gap in r²SCAN with a U missed measured ones by 0.5 eV on average, and was about as often too wide as too narrow."], "caution": "Some of these results are doubtful; see the notes after them.", "structure": {"cell": {"a": 5.009, "b": 5.191, "c": 12.386, "beta": 105.5}, "sites": [["Fe", "4e", 0.1179, 0.2456, 0.0727], ["Se", "4e", 0.3184, 0.1437, 0.335], ["O", "4e", 0.0897, 0.0774, 0.21], ["O", "4e", 0.1127, 0.0612, 0.4243], ["O", "4e", 0.4823, 0.1255, 0.6522], ["F", "4e", 0.2371, 0.5644, 0.5075]], "relaxed_in": "r²SCAN+U (U = 2.5 eV on Fe)", "starting_structure": "a measured one from the Crystallography Open Database"}, "values": {"magnetic_order": "antiferromagnetic", "kind_of_order_is_decided_in_this_method": true, "net_moment_μB_per_formula_unit": 0.0, "site_moments_μB": {"Fe": [4.0, -4.0], "O1": [0.1, -0.1], "O3": [0.09, -0.09]}, "list_of_orders": [{"order": "the ground state's order (spins opposed in all of the Fe–Fe pairs at 3.15 Å, all at 3.22 Å, all at 5.01 Å and none at 5.50 Å)", "energy_meV_per_magnetic_atom": -30}, {"order": "spins opposed in all of the Fe–Fe pairs at 3.15 Å, all at 3.22 Å, none at 5.01 Å and all at 5.50 Å", "energy_meV_per_magnetic_atom": -29}, {"order": "spins opposed in all of the Fe–Fe pairs at 3.15 Å, all at 3.22 Å, none at 5.01 Å and none at 5.50 Å", "energy_meV_per_magnetic_atom": -26}, {"order": "spins opposed in all of the Fe–Fe pairs at 3.15 Å, all at 3.22 Å, all at 5.01 Å and all at 5.50 Å", "energy_meV_per_magnetic_atom": -21}, {"order": "parallel spins", "energy_meV_per_magnetic_atom": 0}]}, "ground_state": {"method": "r²SCAN+U", "program": "dft", "energy_above_hull_meV_per_atom": 0}, "notes_on_the_results": {"notes": ["By their coarse meshes of k-points, the list's energies can be several meV off.", "Spins are opposed in all of the Fe–Fe pairs at 3.16 Å and in all at 3.24 Å. The spins form (102) layers 1.6 to 1.8 Å apart, two up and two down.", "This is the lowest state found from 14 collinear starts. The list's distances and energies, per Fe, are from rougher runs with fewer k-points, on the structure relaxed from parallel spins. With the two compared states relaxed and with the full k-points, this state lies 31 meV per Fe below parallel spins. The list leaves out further states, from −21 up."]}}